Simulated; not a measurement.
{"formula": "NbTeSe", "space_group": "R3m", "property": "magnetic ground state among collinear orders", "method": {"name": "r²SCAN+rVV10", "program": "dft", "known_error": "On metals with no moment on V to Ni or in an f shell in our tests, it told rightly whether a magnet has a net moment or is an antiferromagnet in 4 of 7, gave moments to 7 of 18 that have no magnetic order, and made weak magnets' moments several times too large."}, "notes": ["The moments are spins alone, and a site's is that within a sphere whose radius is about 0.4 of its atom's shortest bond.", "The values with spin–orbit coupling rest on a further run, with no atom moved and the spins started along c. All the others leave it out.", "r²SCAN+rVV10 can give a metal moments that are too large, or that the real one lacks, and can choose the wrong order."], "caution": "Some of these results are doubtful; see the notes after them.", "values": {"magnetic_order": "ferromagnetic", "kind_of_order_is_decided_in_this_method": false, "net_moment_μB_per_formula_unit": 0.84, "magnetisation_T": 0.13, "site_moments_μB": {"Nb": 0.51}, "spin_polarisation_at_fermi_level_percent": -66, "with_spin_orbit": {"sizes_of_spin_moments_μB": {"Nb": 0.51}, "net_spin_moment_μB_per_formula_unit": 0.85}, "without_it_on_the_same_k_points": {"sizes_of_spin_moments_μB": {"Nb": 0.52}, "net_spin_moment_μB_per_formula_unit": 0.85}, "list_of_orders": [{"order": "parallel spins", "energy_meV_per_magnetic_atom": 0}, {"order": "spins opposed in none of the Nb–Nb pairs at 6.21 Å and all at 7.00 Å", "energy_meV_per_magnetic_atom": 1.4}, {"order": "spins opposed in all of the Nb–Nb pairs at 6.21 Å and none at 7.00 Å (0.5 μB on only half of the Nb)", "energy_meV_per_magnetic_atom": 5.3}, {"order": "spins opposed in all of the Nb–Nb pairs at 6.21 Å and all at 7.00 Å (0.5 μB on only half of the Nb)", "energy_meV_per_magnetic_atom": 5.6}]}, "structure": {"cell": {"a": 3.586, "c": 20.068}, "sites": [["Nb", "3a", 0, 0, 0], ["Te", "3a", 0, 0, 0.4283], ["Se", "3a", 0, 0, 0.2548]], "relaxed_in": "r²SCAN+rVV10", "starting_structure": "a calculated one, made by putting other elements into a structure from the Materials Project or the Crystallography Open Database and relaxing it with the learned potential PET-OMat"}, "ground_state": {"method": "r²SCAN+rVV10", "program": "dft", "energy_above_hull_meV_per_atom": 16}, "notes_on_the_results": {"notes": ["By their coarse meshes of k-points, the list's energies can be several meV off.", "The polarisation is averaged over about 0.1 eV, and is negative since it favours the minority spin.", "The magnetic order is undecided, since the lowest states are too close to rank with confidence. One of them has opposed spins and no net moment, and the values are for another.", "This is the lowest state found from eight collinear starts. The list's distances and energies, per Nb, are from rougher runs with fewer k-points, on the structure relaxed from parallel spins. With the two compared states relaxed and with the full k-points, the best other state lies 1.5 meV per Nb higher. The list leaves out the state without moments, which lies at +51.", "It isn't a half-metal: the minority spin has a gap of 0.34 eV, but the Fermi level lies 0.11 eV above it."]}}